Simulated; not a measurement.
{"formula": "C22H38F6MnN8O4P", "space_group": "P-1", "property": "relaxed structure and formation energy", "method": {"name": "r²SCAN+rVV10", "program": "dft", "known_error": "On molecular and organic crystals with hydrogen in our tests, none with a Hubbard U, it put 14 formation energies 0.1 eV per atom below their measured enthalpies, and made volumes 5% too small, on average. Its competing phases and elements may have used any of our builds. Put on one zero, their energies agreed within 0.13 meV per atom in nine of ten, but about one magnetic run in fifty ended in another state."}, "notes": ["The hull is built from a list of measured and predicted phases of these elements, in the same method. Most of those were relaxed by a learned potential and then loosely by DFT, which in a few left the potential's cell as it was.", "In our tests the cohesive energies of 22 transition metals missed by 0.4 eV per atom on average, and a compound carries its elements' errors in proportion.", "The formation energy leaves out zero-point energy, which matters with so much hydrogen, and in our tests those of compounds rich in N–H bonds lay 0.06 to 0.19 eV per atom below their measured enthalpies.", "The cohesive energy is relative to free atoms, and not to free molecules.", "An organic compound can lie far above the hull and still keep, since its bonds change only over high barriers.", "The groups are judged by their atoms' distances, and leave out bonds to metals.", "A label such as N1 counts that element's sites, in the structure's order.", "Our list of phases has no other structure of this formula, so none was compared.", "Without a U, the gap in r²SCAN+rVV10 of a compound with moments on an open d shell can be several times too narrow.", "r²SCAN+rVV10 can choose the wrong magnetic order, or give one to a crystal that really has none."], "caution": "Some of these results are doubtful; see the notes after them.", "structure": {"cell": {"a": 7.18, "b": 7.731, "c": 13.219, "alpha": 76.33, "beta": 77.8, "gamma": 81.37}, "sites": [["N", "2i", 0.1434, 0.784, 0.1755], ["N", "2i", 0.2119, 0.1157, 0.0253], ["N", "2i", 0.337, 0.8317, 0.2721], ["N", "2i", 0.4624, 0.136, 0.0975], ["H", "2i", 0.0311, 0.1026, 0.6339], ["H", "2i", 0.0377, 0.2957, 0.5319], ["H", "2i", 0.0504, 0.8063, 0.7741], ["H", "2i", 0.0765, 0.5355, 0.6302], ["H", "2i", 0.1103, 0.4743, 0.7624], ["H", "2i", 0.1212, 0.862, 0.4605], ["H", "2i", 0.1713, 0.3136, 0.6817], ["H", "2i", 0.1333, 0.6637, 0.8862], ["H", "2i", 0.2164, 0.4442, 0.1564], ["H", "2i", 0.2489, 0.3413, 0.8975], ["H", "2i", 0.2528, 0.4462, 0.4568], ["H", "2i", 0.2626, 0.3485, 0.2855], ["H", "2i", 0.2981, 0.7359, 0.766], ["H", "2i", 0.3248, 0.9176, 0.8652], ["H", "2i", 0.3858, 0.9202, 0.3035], ["H", "2i", 0.414, 0.5013, 0.1979], ["H", "2i", 0.3784, 0.6173, 0.4694], ["H", "2i", 0.463, 0.5018, 0.3653], ["H", "2i", 0.4381, 0.6362, 0.0149], ["Mn", "1a", 0, 0, 0], ["C", "2i", 0.0692, 0.4261, 0.7], ["C", "2i", 0.0571, 0.7968, 0.4137], ["C", "2i", 0.1348, 0.6234, 0.2638], ["C", "2i", 0.1674, 0.7749, 0.8186], ["C", "2i", 0.2149, 0.697, 0.3451], ["C", "2i", 0.2671, 0.8896, 0.1822], ["C", "2i", 0.2658, 0.47, 0.2235], ["C", "2i", 0.3005, 0.2599, 0.9662], ["C", "2i", 0.315, 0.0452, 0.1031], ["C", "2i", 0.3348, 0.5569, 0.4128], ["C", "2i", 0.4549, 0.2708, 0.0109], ["P", "1f", 0.5, 0, 0.5], ["O", "2i", 0.0848, 0.7798, 0.0861], ["O", "2i", 0.1891, 0.9306, 0.8533], ["F", "2i", 0.3499, 0.0904, 0.421], ["F", "2i", 0.3496, 0.8607, 0.5671], ["F", "2i", 0.4081, 0.1385, 0.5762]], "relaxed_in": "r²SCAN+rVV10", "before_relaxation": {"source": "a measured one from the Crystallography Open Database", "space_group": "P-1", "cell": {"a": 7.306, "b": 8.023, "c": 13.652, "alpha": 74.75, "beta": 78.58, "gamma": 80.79}, "sites": [["N", "2i", 0.1464, 0.7852, 0.1741], ["N", "2i", 0.2077, 0.109, 0.0249], ["N", "2i", 0.3353, 0.8289, 0.2676], ["N", "2i", 0.4515, 0.1294, 0.0982], ["H", "2i", 0.0112, 0.1241, 0.6386], ["H", "2i", 0.0128, 0.291, 0.5477], ["H", "2i", 0.0524, 0.794, 0.8029], ["H", "2i", 0.0639, 0.5212, 0.6486], ["H", "2i", 0.1048, 0.4423, 0.7611], ["H", "2i", 0.1211, 0.8487, 0.4431], ["H", "2i", 0.1407, 0.3243, 0.6826], ["H", "2i", 0.1897, 0.6761, 0.8746], ["H", "2i", 0.2249, 0.4607, 0.1655], ["H", "2i", 0.2515, 0.3308, 0.9113], ["H", "2i", 0.2625, 0.4765, 0.4528], ["H", "2i", 0.2665, 0.3763, 0.2774], ["H", "2i", 0.2697, 0.7782, 0.7637], ["H", "2i", 0.302, 0.926, 0.863], ["H", "2i", 0.378, 0.903, 0.291], ["H", "2i", 0.3936, 0.512, 0.2022], ["H", "2i", 0.3943, 0.6164, 0.4467], ["H", "2i", 0.4369, 0.504, 0.3649], ["H", "2i", 0.4818, 0.65, 0.0106], ["Mn", "1a", 0, 0, 0], ["C", "2i", 0.061, 0.4195, 0.7046], ["C", "2i", 0.0646, 0.7913, 0.4052], ["C", "2i", 0.1389, 0.6271, 0.2613], ["C", "2i", 0.1738, 0.7818, 0.8226], ["C", "2i", 0.2189, 0.6961, 0.3393], ["C", "2i", 0.2659, 0.8864, 0.1796], ["C", "2i", 0.2679, 0.4805, 0.2231], ["C", "2i", 0.2898, 0.2532, 0.9693], ["C", "2i", 0.3111, 0.0398, 0.1011], ["C", "2i", 0.3392, 0.5609, 0.4071], ["C", "2i", 0.438, 0.2637, 0.0135], ["P", "1f", 0.5, 0, 0.5], ["O", "2i", 0.0822, 0.7851, 0.0872], ["O", "2i", 0.188, 0.9258, 0.8621], ["F", "2i", 0.345, 0.0938, 0.4322], ["F", "2i", 0.3632, 0.8607, 0.5613], ["F", "2i", 0.4217, 0.116, 0.5796]]}}, "values": {"formation_energy_eV_per_atom": -0.461, "energy_above_hull_meV_per_atom": 227, "cohesive_energy_eV_per_atom": 4.47, "band_gap_eV": 1.73, "gap_is_direct": false, "least_direct_gap_eV": 1.77, "density_g_per_cm3": 1.63, "volume_Å3_per_atom": 8.66, "magnetic_order": "ferromagnetic", "kind_of_order_is_decided_in_this_method": false, "net_moment_μB_per_formula_unit": 4.0, "covalent_groups_of_non_metals_per_formula_unit": {"C10H15N4O": 2, "CH4O": 2, "PF6": 1}, "dimensions_of_bonding": 0, "is_polar": false, "nearest_neighbours_Å": {"H–O": 1.01, "N–H": 1.01, "H–C": 1.08, "N–C": 1.32, "N–O": 1.34, "P–F": 1.61, "Mn–O": 1.91}, "neighbours": {"N1": "2 C at 1.32 and 1.49 Å and 1 O at 1.34 Å", "N2": "2 C at 1.36 Å (105° apart) and 1 Mn at 2.00 Å", "N3": "1 H at 1.01 Å and 2 C at 1.34 and 1.49 Å (C–N–C 109°)", "N4": "2 C at 1.34 and 1.36 Å (105° apart)", "H1, H2, H3, H4, H5, H6, H7, H8, H9, H10, H11, H12, H13, H16, H17, H18 and H19": "1 C at 1.08 to 1.10 Å", "H14": "1 O at 1.01 Å, facing 1 N at 1.67 Å (O–H···N 169°)", "H15": "1 N at 1.01 Å, facing 1 F at 2.22 Å (N–H···F 151°)", "Mn": "4 O (2 at 1.91 and 2 at 2.25 Å) and 2 N at 2.00 Å [MnO₄N₂ octahedron, uneven bonds]", "C1, C2, C7 and C10": "3 H at 1.09 Å and 1 C at 1.52 to 1.53 Å", "C3 and C5": "1 N at 1.49 Å and 3 C at 1.52 to 1.57 Å", "C4": "3 H (2 at 1.09 and 1 at 1.10 Å) and 1 O at 1.43 Å", "C6 and C9": "2 N at 1.32 to 1.36 Å and 1 C at 1.43 Å", "C8 and C11": "1 H at 1.08 Å, 1 N at 1.36 Å and 1 C at 1.38 Å (N–C–C 108 to 110°)", "P": "6 F (2 at 1.61, 2 at 1.62 and 2 at 1.63 Å)", "O1": "1 N at 1.34 Å and 1 Mn at 1.91 Å (N–O–Mn 119°)", "O2": "1 H at 1.01 Å, 1 C at 1.43 Å and 1 Mn at 2.25 Å (C–O–Mn 121°)", "F1, F2 and F3": "1 P at 1.61 to 1.63 Å"}, "lowest_mixture_of_other_formulas": [{"formula": "NH4F", "space_group": "P-43m", "share_of_atoms": 0.312, "formation_energy_eV_per_atom": -0.962, "structure_is_from": "our own calculations"}, {"formula": "C", "share_of_atoms": 0.253}, {"formula": "NH4F·NH3", "space_group": "Pca2_1", "share_of_atoms": 0.167, "formation_energy_eV_per_atom": -0.725, "structure_is_from": "the Materials Project"}, {"formula": "CH4", "space_group": "I-43m", "share_of_atoms": 0.109, "formation_energy_eV_per_atom": -0.258, "structure_is_from": "the Materials Project"}, {"formula": "(NH4)7(HPO4)2(PO4)", "space_group": "P2_1", "share_of_atoms": 0.108, "formation_energy_eV_per_atom": -1.047, "structure_is_from": "the Materials Project"}, {"formula": "Mn2(PO4)F", "space_group": "C2/c", "share_of_atoms": 0.05, "formation_energy_eV_per_atom": -2.493, "structure_is_from": "the Materials Project"}], "energy_above_that_mixture_meV_per_atom": 227}, "measured": ["Measured at an unlisted temperature: a = 7.306 Å, b = 8.023 Å, c = 13.652 Å, α = 74.75°, β = 78.58° and γ = 80.79° (Lecourt et al., Dalton transactions, 2019; COD 7700721). The relaxed volume is 7.8% smaller. In the measured cell, the relaxed fractional coordinates put every atom but H within 0.20 Å of its measured place, and every H within 0.43 Å. A measured place of H is often rough, above all where it was found with X-rays, which hardly see H and put it too near the atom that it is bonded to. One P atom's 6 nearest F in the measured crystal lie at a mean of 1.58 Å, and in the relaxed one the same atoms lie at a mean of 1.62 Å. Either the calculation or the measurement may be at fault, since published coordinates are often much less sure than the cell."], "notes_on_the_results": {"notes": ["DFT reaches this structure both by itself and after a learned potential has taken the relaxation's first steps. No distortion of lower symmetry was looked for, except any that an order of spins or orbitals brings, so the crystal may be unstable against one.", "Its volume ends 8% smaller than in the measured structure from which it began. The calculation leaves out thermal and zero-point expansion.", "The strongest bonds, judged by their lengths, form separate MnC₂₂O₄N₈H₃₈ and PF₆ groups, and the shortest contact between those is N–H at 1.67 Å. That joins two of one kind of part, and not parts of different kinds. Between atoms other than H it is N–O at 2.66 Å.", "The formation energy is relative to N₂ molecules, H₂ molecules, antiferromagnetic δ-Mn (lower in r²SCAN+rVV10 than its usual form), graphite, black P (measured enthalpies usually start from red P or else from white P, which lies higher), O₂ molecules and F₂ molecules.", "The NH₄F in the mixture lies 11 meV per atom below a measured form, which is in space group P6_3mc (COD 2107259).", "The magnetic order is undecided, since the lowest states are too close to rank with confidence. The spins lie 7.2 Å or more apart and hardly couple, so they would be paramagnetic at all but the lowest temperatures.", "The band gap is indirect, from the zone-boundary point k = (0, 0.5, 0.5) to the zone-boundary point k = (0.5, 0, 0.5). Both edges of the gap belong to the majority spin. The least direct gap within one spin lies at a point near k = (0.28, 0.14, −0.28). Here k is in the reciprocal axes of the conventional cell."]}, "run_times": {"relaxation_and_ground_state": ["The learned potential PET-OMat, first guess at the structure, which DFT may not use (80 atoms): 33 s on 4 vCPUs (AMD EPYC).", "r²SCAN+rVV10 single point, 18 runs: from 8 s (80 atoms, 12 k-points, spin-polarised, light settings) to 2.3 min (80 atoms, 72 k-points, spin-polarised) on 16 vCPUs, summing to 6.8 min.", "r²SCAN+rVV10 relaxation, 8 runs (spin-polarised): from 34 s (80 atoms, 32 k-points, 2 steps) to 1.7 min (80 atoms, 32 k-points, 15 steps) on 16 vCPUs (AMD EPYC), summing to 8.2 min.", "r²SCAN+rVV10 single point with band energies, 2 runs (80 atoms, 72 k-points, spin-polarised): 71 s (bands at 96 k-points) and 79 s (bands at 59 k-points) on 16 vCPUs (AMD EPYC).", "Together these used 4.7 vCPU-hours."]}}